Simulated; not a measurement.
{"formula": "CdPd3O4", "space_group": "Pm-3n", "property": "surface energy and work function", "of": {"face": "(1 1 0)", "termination": "half a plane of CdO2, with Pd at 1.02 Å beneath it as cut"}, "method": {"name": "r²SCAN on a slab", "program": "dft", "known_error": "In our r²SCAN tests, work functions were 0.2 eV too low on average and up to 0.7 (37 faces of 16 crystals), and five elements' mean surface energies within 21% of measurement; compounds' are untested."}, "notes": ["The surface stress is rough: in our test on one face of a metal, it went from 0.8 to 1.9 N/m with the mesh and the thickness.", "The cut leaves half of one plane on each side, and a face that ends in a whole plane can have very different values.", "The cut breaks 17.1 Cd–O (2.49 Å), 8.5 Pd–O (2.04 Å) and 4.3 Pd–Pd (2.88 Å) bonds per nm², for the two new faces together.", "The slab is bare and stoichiometric. A learned potential (PET-OMat) chose its cut and starting positions, from which r²SCAN relaxed it. A reconstruction may have been missed, and no other thickness was tried."], "caution": "The crystal's structure or ground state is in some doubt; see the notes after the results.", "structure": {"cell": {"a": 5.758}, "sites": [["Cd", "2a", 0, 0, 0], ["Pd", "6c", 0.25, 0, 0.5], ["O", "8e", 0.25, 0.25, 0.25]], "relaxed_in": "r²SCAN", "starting_structure": "a measured one from the Crystallography Open Database", "slab": {"atoms": 48, "thickness_A": 12.2, "surface_cell": {"a": 5.76, "b": 8.14, "gamma": 90.0}}}, "values": {"surface_energy_J_per_m2": 1.52, "work_function_eV": 5.45, "tensile_surface_stress_averaged_over_directions_N_per_m": 2.4, "outer_atoms_move_out_from_slab_middle_A": {"Cd": -0.22, "O": -0.12}}, "ground_state": {"method": "r²SCAN", "program": "dft", "energy_above_hull_meV_per_atom": 0, "magnetic_order": "none"}, "notes_on_the_results": {"notes": ["Another cut of this face gives 1.66 J/m², as the mean of its two sides.", "The remaining notes are on the crystal's structure and ground state.", "The ground state's bands, in r²SCAN, touch or overlap only slightly, and that functional can close a real gap."]}, "run_times": {"this_property": ["The learned potential PET-OMat, first guess at the structure, which DFT may not use (16 atoms): 12 s on 4 vCPUs (Intel Xeon).", "The learned potential PET-OMat, screening and relaxations of candidate slabs, 4 runs (at most 112 atoms): from 58 s (1 face) to 6.3 min (7 faces) on 16 vCPUs, summing to 13 min.", "r²SCAN relaxation in a fixed cell, 4 runs (cell with vacuum): from 1.7 min (48 atoms, 35 k-points, 6 steps) to 11 min (96 atoms, 16 k-points, 6 steps) on 16 vCPUs (Intel Xeon), summing to 17 min.", "r²SCAN single point, 6 runs: from 32 s (64 atoms, 49 k-points, cell with vacuum) to 11 min (96 atoms, 36 k-points, cell with vacuum) on 16 vCPUs, summing to 19 min.", "r²SCAN single point, 2 runs (16 atoms): 2.9 min (980 k-points) and 3.4 min (1,120 k-points) on 4 vCPUs (Intel Xeon).", "Together these used 14 vCPU-hours.", "These runs were for 4 cuts of its faces together."]}}